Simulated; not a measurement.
{"material": "amorphous Zr₇₀Si₃₀ oxide", "nominal_atomic_percent": {"O": 66.67, "Si": 10.0, "Zr": 23.33}, "how_its_cells_were_made": "The learned potential PET-MAD-S 1.6 cooled 6 melts of about 100 atoms (starting temperature 3900 to 4300 K) at 85 to 94 K/ps, with its pressure corrected to DFT's, to 45% of their starting temperature, and then to 300 K in a few ps. VASP, in r²SCAN+rVV10 without spin, then relaxed each glass's atoms and volume at 0 K. Springs kept the hot anions from pairing. So fast a quench leaves more disorder than a real glass has, and the composition may really crystallise or unmix.", "cell": "Number 6 of 6. One cell's values scatter about the glass's.", "atoms_in_the_cell": {"O": 68, "Si": 10, "Zr": 24}, "structure": {"method": "A learned potential's quench, last relaxed in r²SCAN+rVV10 by our DFT code.", "cubic_cell_side_angstrom": 11.019, "positions_angstrom": {"O": [[3.67, 4.03, 0.95], [5.22, 6.39, 1.35], [10.27, 2.38, 10.46], [4.66, 4.95, 9.58], [2.99, 10.97, 10.87], [9.76, 0.93, 8.5], [2.44, 6.68, 1.0], [4.97, 10.72, 7.89], [8.62, 8.66, 9.63], [1.4, 0.74, 9.07], [9.64, 7.3, 5.0], [3.37, 6.16, 3.32], [5.3, 1.53, 0.37], [9.45, 6.31, 8.89], [10.51, 5.84, 2.76], [10.75, 3.32, 4.77], [10.9, 8.07, 1.8], [1.63, 8.49, 4.09], [9.37, 3.27, 1.87], [5.63, 4.45, 7.11], [8.48, 5.08, 6.62], [1.67, 1.56, 4.19], [8.63, 1.24, 5.44], [3.6, 5.86, 7.3], [4.12, 2.09, 9.11], [5.91, 5.97, 3.91], [4.29, 7.66, 10.32], [6.43, 6.98, 6.56], [3.37, 3.48, 3.89], [3.61, 2.51, 6.28], [7.16, 1.22, 2.59], [2.83, 10.26, 5.36], [1.25, 5.45, 4.7], [10.66, 1.0, 2.9], [6.99, 6.41, 9.75], [10.84, 5.7, 6.79], [4.82, 8.83, 4.46], [9.93, 3.74, 8.24], [8.26, 4.57, 4.2], [9.47, 9.67, 3.66], [8.87, 10.44, 0.88], [7.2, 1.6, 7.62], [0.71, 1.89, 6.58], [2.11, 9.23, 9.3], [4.17, 0.63, 3.16], [6.56, 3.09, 9.53], [5.94, 3.34, 4.28], [1.57, 6.15, 9.29], [9.04, 6.69, 0.42], [1.59, 10.6, 2.39], [1.82, 4.06, 7.29], [7.57, 10.1, 6.86], [0.22, 10.29, 5.59], [6.44, 4.04, 1.69], [6.02, 0.5, 5.47], [2.11, 3.31, 9.75], [3.96, 8.54, 1.95], [8.51, 4.14, 10.63], [6.5, 9.34, 1.9], [1.57, 8.2, 6.69], [7.76, 0.82, 10.2], [0.19, 10.32, 10.87], [5.68, 10.28, 10.35], [7.23, 8.56, 4.63], [1.8, 2.07, 1.45], [4.72, 8.29, 7.76], [8.39, 7.45, 2.74], [0.12, 4.68, 0.4]], "Si": [[9.62, 5.24, 7.72], [1.62, 10.54, 10.08], [8.5, 7.08, 9.94], [1.51, 9.33, 5.56], [9.7, 6.96, 1.86], [9.89, 3.65, 0.41], [7.43, 0.62, 6.33], [8.75, 8.32, 4.16], [1.29, 1.19, 2.66], [3.96, 7.33, 0.84]], "Zr": [[6.32, 4.61, 10.77], [5.88, 9.16, 6.26], [10.6, 1.09, 5.11], [4.63, 1.84, 4.69], [4.12, 9.47, 9.33], [5.92, 7.87, 3.03], [6.71, 5.14, 5.56], [4.6, 4.67, 2.8], [3.81, 3.73, 7.93], [8.5, 2.5, 9.17], [10.07, 5.26, 4.81], [9.36, 10.52, 9.89], [7.7, 3.06, 2.92], [3.34, 9.9, 3.43], [1.77, 3.39, 5.27], [1.69, 6.35, 7.37], [1.96, 5.02, 10.83], [0.6, 2.39, 8.5], [6.77, 0.04, 1.05], [3.41, 2.06, 0.11], [1.55, 6.73, 3.12], [10.48, 10.1, 2.01], [5.8, 1.01, 9.19], [5.34, 6.44, 8.2]]}}, "density": {"method": "The volume that VASP's r²SCAN+rVV10 gave after the learned potential's quench.", "known_error": "It was 4% from the measured density (root mean square) in 45 oxide glasses and dense films.", "g_per_cm3": 4.42}, "thermal_conductivity": {"method": "Calculated by the harmonic theory of Allen and Feldman, in r²SCAN+rVV10 without spin, by our plane-wave PAW DFT code. That relaxed the cell's atoms again at its volume, to 0.003 eV/Å, and found its force constants by perturbation theory, at 500 eV and Γ. They were interpolated to 4×4×4 wavevectors, with the long-ranged forces of the Born charges. A mode's diffusivity sums its couplings to the others by the heat flux, and we gave that sum's delta function a Gaussian's standard deviation of 1.2 meV, which is four spacings of the lower half of the modes. The modes have Bose–Einstein statistics, and the structure is frozen at every temperature. Anharmonicity, the long free paths of sound waves, any electrons' heat and a film's interfaces are left out.", "known_error": "It usually reads low, and it failed its check on films. For about 55 bulk oxide glasses at room temperature, it gave a median 0.8 of the measured value, and 0.65 to 1.1 for eight in ten. About a quarter of those were measured as diffusivities, which we multiplied by our own heat capacities. For 19 oxide and nitride films the median was 0.8 too, but that range was 0.5 to 1.6, and it predicted the changes between one laboratory's films no better than assuming none. In–Zn and In–Ga–Zn oxides read 0.45 to 0.75, and no oxide of Hf or Zr could be checked. Other temperatures are nearly unchecked, and the cold values can be much lower still, as Si₃N₄'s was at 100 K.", "at_300_k_w_per_m_k": 0.827, "along_x_y_and_z_at_300_k_w_per_m_k": [0.821, 0.826, 0.835], "by_temperature_w_per_m_k": {"100 K": 0.42, "150 K": 0.58, "200 K": 0.691, "250 K": 0.77, "300 K": 0.827, "400 K": 0.901, "500 K": 0.943, "600 K": 0.969}}, "dielectric_response": {"method": "Perturbation theory in r²SCAN+rVV10 by our DFT code, on a shifted 2×2×2 mesh, with the ions' part from the harmonic modes at Γ. One soft mode can dominate that part in a cell.", "known_error": "These weren't themselves checked against measurements. In 356 oxide cells both constants were a median 2% above those of a method in VASP, whose static constant erred by about 25% against measured oxides. That one was 1.6 to 1.8 times too high for five of nine films with much La or Zr, and only 0.4 to 0.6 of the four highest measured constants, those of Nb₂O₅, SrTa₂O₆, LaLuO₃ and a bismuth borate.", "electronic_dielectric_constant": 3.8, "static_dielectric_constant": 14.6, "mean_born_charges_e": {"O": -2.27, "Si": 3.58, "Zr": 4.93}}, "run_times": ["r²SCAN+rVV10 relaxation, perturbation theory with a field and Allen–Feldman sums in our DFT code (102 atoms): 559 s on 16 vCPUs (AMD EPYC)."]}